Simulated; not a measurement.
{"formula": "SmNi2As2", "space_group": "P4/nmm", "property": "phonon-limited electrical resistivity", "method": {"name": "Harmonic phonons and their coupling to the electrons by linear response in r²SCAN, without spin–orbit coupling, and then the Boltzmann equation, whose result our own script scales to the converged plasma energy", "program": "our DFT code", "known_error": "In our tests it gave 0.35 to 1.6 times the measured resistivities of 37 compounds, and typically 0.85 times, but no crystal in those tests has 4f moments."}, "notes": ["The mesh of phonons stands for a supercell 12 Å wide. The electrons' smearing of 0.4 eV, with which the phonons were calculated, can hide a weak charge-density wave. For the sums over the Fermi surface, the phonons and their coupling were interpolated onto a much denser mesh.", "The resistivity that is given without an axis is the inverse of the conductivity's mean over directions, the mean free path is a mean too, and the plasma energy a root mean square.", "The 4f moments of Sm, which would scatter the carriers too, are left out.", "In our tests on 20 superconductors, λ in r²SCAN was typically 1.5 times the value inferred from experiment.", "The remaining notes are on the crystal's structure and ground state.", "Sm is calculated as trivalent, with its 4f electrons held in the core, so their moment and levels are left out. Its PAW file is pslibrary's, regenerated with an added f projector that was set by agreement with VASP."], "caution": "The crystal's structure or ground state is in some doubt; see the notes after the results.", "values": {"resistivity_300K_microohm_cm": 30, "resistivity_by_axis_300K_microohm_cm": {"a": 27, "c": 36}, "resistivity_rise_300K_percent_per_K": 0.35, "resistivity_77K_microohm_cm": 5.7, "resistivity_of_8nm_wire_along_best_of_three_axes_300K_microohm_cm": 52, "current_weighted_mean_free_path_300K_nm": 8.6, "drude_lifetime_300K_fs": 11, "electronic_thermal_conductivity_by_wiedemann_franz_300K_W_per_m_K": 25, "plasma_energy_eV": 4.0, "plasma_energy_by_axis_eV": {"a": 4.3, "c": 3.2}, "root_mean_square_fermi_speed_1e6_m_per_s": 0.55, "states_of_both_spins_at_fermi_level_per_eV_per_atom": 0.33, "electron_phonon_coupling_lambda": 0.48, "transport_electron_phonon_coupling": 0.47, "phonon_energy_below_which_half_of_the_transport_coupling_lies_meV": 10, "phonon_energy_below_which_half_of_the_resistivity_at_77K_lies_meV": 9.2}, "structure": {"origin_choice": 2, "cell": {"a": 4.17, "c": 9.323}, "sites": [["Sm", "2c", 0.25, 0.25, 0.2475], ["Ni", "2a", 0.75, 0.25, 0], ["Ni", "2c", 0.25, 0.25, 0.6182], ["As", "2b", 0.75, 0.25, 0.5], ["As", "2c", 0.25, 0.25, 0.8709]], "relaxed_in": "r²SCAN", "starting_structure": "a calculated one from the Materials Project"}, "ground_state": {"method": "r²SCAN", "program": "our DFT code", "energy_above_hull_meV_per_atom": 6, "magnetic_order_without_4f_moments": "none"}, "notes_on_the_results": {"notes": ["In μΩ cm, the resistivity is 1207 times the transport coupling, λ_tr, over the square of the plasma energy in eV, times 0.97 for how fully 300 K excites the phonons, and times 0.84 for the rest: the current favours the states that scatter least, and the bands change within kT of the Fermi level. The rise with temperature and the value at 77 K are by Ziman's formula, which at 77 K lay 10 to 80% above the full Boltzmann equation in our tests.", "The wire is a square one along a, the best of three directions at right angles, whose walls scatter every electron diffusely. Wires in other directions may differ: in our two tests on cubic metals, they gave up to 7% more in NiAl, and about twice as much in ReO₃.", "The mean free path isn't scaled to the converged plasma energy, and its convergence with the mesh for the Fermi surface wasn't checked. With an eighth of the points on the mesh for the Fermi surface, the resistivity comes out 2% higher, and changes by up to 2% along single directions, and the wire's differs by under 1%. The full mesh's density of states is within 3% of the converged one. The phonons' own mesh wasn't refined. At q = (0, 0, 0.5), q = (0.5, 0, 0.5) and q = (0.5, 0.5, 0.5) in the reciprocal axes of the cell that is given, where a distortion would double the primitive cell, the phonons are merely interpolated, so an instability there could be missed.", "The remaining notes are on the crystal's structure and ground state.", "Learned potentials relaxed some other structures of this formula and put them higher, and DFT didn't calculate them, so one may still be lower."]}, "run_times": {"this_property": ["Our DFT code, r²SCAN single point, 2 runs (10 atoms): 10 s (64 k-points) and 30 s (576 k-points) on 4 vCPUs (Intel Xeon).", "Our DFT code, r²SCAN relaxation (10 atoms, 256 k-points, 4 steps): 8 s on 16 vCPUs (Intel Xeon).", "Our DFT code, r²SCAN DFPT electron–phonon coupling with its ground state, Boltzmann resistivity and Eliashberg equations (10 atoms, 216 k-points, 8-point q-mesh, 4,096-point fine k- and q-mesh): 40 min on 60 vCPUs (Intel Xeon).", "Together these used 40 vCPU-hours."]}}